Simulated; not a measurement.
{"formula": "Sc3TiCu2", "space_group": "P4mm", "property": "relaxed structure and formation energy", "method": {"name": "r²SCAN", "program": "dft", "known_error": "On alloys and other crystals with few anions or none in our tests, it missed measured formation enthalpies by 0.05 eV per atom and volumes by 1.5% on average. Its competing phases and elements may have used any of our builds. Put on one zero, their energies agreed within 0.13 meV per atom in nine of ten, but about one magnetic run in fifty ended in another state."}, "notes": ["A learned potential took the relaxation's first steps, and DFT finished it. No distortion of lower symmetry was looked for, except any that an order of spins or orbitals brings, so the crystal may be unstable against one.", "The hull is built from a list of measured and predicted phases of these elements, in the same method. Most of those were relaxed by a learned potential and then loosely by DFT, which in a few left the potential's cell as it was.", "In our tests the cohesive energies of 22 transition metals missed by 0.4 eV per atom on average, and a compound carries its elements' errors in proportion.", "The states at the Fermi level are averaged over about 0.1 eV.", "A label such as Sc1 counts that element's sites, in the structure's order.", "The formation energy is relative to hcp Sc (ferromagnetic in r²SCAN, unlike the real metal; the moments lower that metal by about 40 meV per Sc atom), ω-Ti (lower in r²SCAN than its usual form) and fcc Cu.", "Our list of phases has no other structure of this formula, so none was compared.", "r²SCAN can give a metal moments that are too large, or that the real one lacks, and can choose the wrong order."], "values": {"formation_energy_eV_per_atom": -0.088, "energy_above_hull_meV_per_atom": 104, "cohesive_energy_eV_per_atom": 4.18, "band_gap_eV": 0.0, "states_at_fermi_level_per_eV_per_atom": 0.75, "unenhanced_sommerfeld_coefficient_mJ_per_K2_per_mol_of_atoms": 1.78, "density_g_per_cm3": 4.59, "volume_Å3_per_atom": 18.69, "magnetic_order": "ferromagnetic", "kind_of_order_is_decided_in_this_method": true, "net_moment_μB_per_formula_unit": 2.12, "dimensions_of_bonding": 3, "is_polar": true, "nearest_neighbours_Å": {"Ti–Cu": 2.62, "Sc–Cu": 2.77}, "neighbours": {"Sc1": "4 Cu at 2.77 Å, 4 Ti at 3.11 Å and 5 Sc (4 at 3.17 and 1 at 3.31 Å)", "Sc2": "4 Cu at 2.80 Å and 9 Sc (4 at 3.17, 1 at 3.31 and 4 at 3.43 Å)", "Sc3": "4 Cu at 2.84 Å, 1 Ti at 3.11 Å and 8 Sc (4 at 3.17 and 4 at 3.43 Å)", "Ti": "4 Cu at 2.62 Å, 5 Sc at 3.11 Å and 4 Ti at 3.17 Å", "Cu1": "4 Ti at 2.62 Å and 4 Sc at 2.84 Å", "Cu2": "8 Sc (4 at 2.77 and 4 at 2.80 Å) and 4 Cu at 3.17 Å [distorted cuboctahedron]"}, "lowest_mixture_of_other_formulas": [{"formula": "Sc2Cu", "space_group": "Pnma", "share_of_atoms": 0.5, "formation_energy_eV_per_atom": -0.205, "structure_is_by_analogy": true}, {"formula": "ScCu", "space_group": "Pm-3m", "share_of_atoms": 0.333, "formation_energy_eV_per_atom": -0.27, "structure_is_from": "the Materials Project"}, {"formula": "Ti", "share_of_atoms": 0.167}], "energy_above_that_mixture_meV_per_atom": 104}, "structure": {"cell": {"a": 3.168, "c": 11.174}, "sites": [["Sc", "1a", 0, 0, 0], ["Sc", "1a", 0, 0, 0.296], ["Sc", "1b", 0.5, 0.5, 0.5287], ["Ti", "1b", 0.5, 0.5, 0.8068], ["Cu", "1a", 0, 0, 0.6851], ["Cu", "1b", 0.5, 0.5, 0.146]], "relaxed_in": "r²SCAN", "before_relaxation": {"source": "a calculated one from the Open Quantum Materials Database", "space_group": "P4mm", "cell": {"a": 3.172, "c": 11.07}, "sites": [["Sc", "1a", 0, 0, 0], ["Sc", "1a", 0, 0, 0.3097], ["Sc", "1b", 0.5, 0.5, 0.5306], ["Ti", "1b", 0.5, 0.5, 0.8199], ["Cu", "1a", 0, 0, 0.692], ["Cu", "1b", 0.5, 0.5, 0.1571]]}}, "run_times": {"relaxation_and_ground_state": ["The learned potential PET-MAD, first guess at the structure, which DFT may not use (6 atoms): 11 s on 4 vCPUs (Intel Xeon).", "r²SCAN single point, 11 runs: from 12 s (6 atoms, 100 k-points, spin-polarised) to 1.9 min (6 atoms, 968 k-points, spin-polarised) on 4 vCPUs, summing to 9.0 min.", "r²SCAN single point, 6 runs (spin-polarised): from 16 s (12 atoms, 484 k-points) to 1.7 min (24 atoms, 242 k-points) on 16 vCPUs, summing to 4.5 min.", "r²SCAN relaxation, 3 runs (spin-polarised): from 19 s (6 atoms, 324 k-points, 6 steps) to 70 s (24 atoms, 144 k-points, 6 steps) on 16 vCPUs, summing to 2.1 min.", "r²SCAN single point with band energies (6 atoms, 968 k-points, bands at 196 k-points, spin-polarised): 16 s on 16 vCPUs (AMD EPYC).", "Together these used 2.4 vCPU-hours."]}}